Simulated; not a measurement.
{"formula": "TlRaVS4", "space_group": "P2_1/m", "property": "electric field gradients and quadrupole couplings", "method": {"name": "r²SCAN+rVV10", "program": "dft", "known_error": "In our tests on 74 crystals, 83 quadrupole couplings of various elements lay typically 10% from the measured ones, and within 25% four times in five, though small ones can be far off."}, "notes": ["The gradients are for atoms at rest. Vzz is the tensor's principal value of largest size. A coupling is the size of eQVzz/h, for the isotope's tabulated quadrupole moment Q (Stone, IAEA, INDC(NDS)-0833, 2021). A site's number counts its element's sites in the structure's order.", "Spin–orbit coupling is left out, which can move the gradients at and beside Tl. In our tests it moved some heavy elements' by next to nothing, and Bi's in Bi₂Se₃ by over half.", "We haven't compared a gradient at Tl and Ra with measurement, so the known error doesn't cover it.", "The remaining notes are on the crystal's structure and ground state.", "Nearly all the compounds of Ra from which the hull is built are copies of like elements' compounds, so a missing competing phase is likelier than usual.", "The gap in r²SCAN+rVV10 is typically 20 to 30% too narrow, by our tests."], "values": {"sites": {"Tl": {"Vzz_1e21_V_per_m2": 1.57, "asymmetry": 0.67}, "Ra": {"Vzz_1e21_V_per_m2": -12.4, "asymmetry": 0.53}, "V": {"Vzz_1e21_V_per_m2": -1.5, "asymmetry": 0.2, "Vzz_axis": "at 19° to its shortest bond (to S)", "isotope": "51V", "quadrupole_coupling_size_MHz": 1.88, "highest_NQR_line_MHz": 0.401}, "S1": {"Vzz_1e21_V_per_m2": 1.29, "asymmetry": 0.37, "isotope": "33S", "quadrupole_coupling_size_MHz": 2.17, "highest_NQR_line_MHz": 1.11}, "S2": {"Vzz_1e21_V_per_m2": -0.83, "asymmetry": 0.02, "isotope": "33S", "quadrupole_coupling_size_MHz": 1.4, "highest_NQR_line_MHz": 0.699}, "S3": {"Vzz_1e21_V_per_m2": 0.98, "asymmetry": 0.53, "isotope": "33S", "quadrupole_coupling_size_MHz": 1.65, "highest_NQR_line_MHz": 0.863}}}, "structure": {"cell": {"a": 6.824, "b": 6.762, "c": 9.002, "beta": 107.73}, "sites": [["Tl", "2e", 0.203, 0.25, 0.4292], ["Ra", "2e", 0.2767, 0.25, 0.9676], ["V", "2e", 0.6794, 0.25, 0.7754], ["S", "2e", 0.8258, 0.25, 0.027], ["S", "2e", 0.8983, 0.25, 0.6505], ["S", "4f", 0.518, 0.0015, 0.2855]], "relaxed_in": "r²SCAN+rVV10", "starting_structure": "a guess, made by putting other elements into another crystal's structure, with its cell estimated from like compounds, by learned potentials and a fit to DFT's volumes"}, "ground_state": {"method": "r²SCAN+rVV10", "program": "dft", "energy_above_hull_meV_per_atom": 17, "magnetic_order": "none"}, "notes_on_the_results": {"notes": ["By Löwdin's projections, V's d orbitals hold 3.72 electrons, and dxy + dx²−y² − (dxz + dyz)/2 − dz² is −0.08, with z along the axis of Vzz. These counts move charge from anions to cations, so they compare only between sites with like neighbours, and to about 0.03 electron. A positive imbalance makes Vzz more positive, but uneven p orbitals, which aren't counted, often outweigh it."]}, "run_times": {"this_property": ["r²SCAN+rVV10 single point with electric field gradients (14 atoms, 96 k-points): 20 s on 16 vCPUs (Intel Xeon).", "r²SCAN+rVV10 single point (14 atoms, 96 k-points): 26 s on 16 vCPUs (Intel Xeon).", "Together these used 12 vCPU-minutes."]}}